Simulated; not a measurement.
{"fragment": "CF3C(O)2CHC(CF3)O", "formula": "C5HO3F6", "face": "Rh(111)", "about": "Part of a network of reactions for the thermal atomic layer deposition of Rh on itself. The slab was cut from the crystal at rev-vdW-DF2's lattice (a = 3.811 Å), and is 6.6 Å thick, with its lowest 50% of atoms held. In rev-vdW-DF2's tests of this slab with Cl, CO and an adatom, a finer k-mesh than the energies' moved an energy of adsorption by up to 0.01 eV (0.6%), a wider cell (where the site was the same) by 0.04 eV (2.1%), and more held layers by 0.06 eV (3.0%), where the percentages are of those energies' mean size. The clean slab has no moment in rev-vdW-DF2, but r²SCAN+rVV10 has a magnetic state that is 3 meV an atom lower, which isn't used.", "method": "Plane-wave PAW DFT. rev-vdW-DF2 made the structures and vibrations, from starts that learned potentials proposed, and r²SCAN+rVV10, optB88-vdW and RPBE are single points on those structures. optB88-vdW is close kin to rev-vdW-DF2, so their agreement shows little, and RPBE has no dispersion, so it binds large fragments too weakly. A star marks what is adsorbed. Each fragment is alone in its cell on a clean face, where a film that grows is crowded and rough. Energies are electronic, with no zero-point energy unless they say so. The slab is Rh100, with its lowest 50 atoms held, in a cell of 1.57 nm² by 25 Å, with a dipole correction. Its k-mesh is 2×2 shifted for structures and 3×3 for energies, which are extrapolated from a Gaussian smearing of 0.2 eV. Each energy had a search for lower electronic states. rev-vdW-DF2's also tested for a magnet, and the other methods have spin only where it found one. Free molecules and solids were relaxed in rev-vdW-DF2 too, in cells and meshes of their own, and each method has one cutoff for them and the slab. Atoms count as bonded within 1.22 times the sum of their covalent radii plus 0.1 Å, and hollows of different stacking aren't told apart. Wavenumbers are with the slab held still, so by the reduced mass the stretch of a bond to one of its atoms is too low, by up to about half where that atom is much the lighter.", "search": "The learned potential PET-MAD relaxed 112 starts, which were made by docking it at random sites. It then tried 96 changes to the lowest. Another learned potential relaxed 144 more starts. DFT relaxed 4 of the proposed structures.", "known_errors": ["Against 9 binding energies of H, O and small molecules on Ru, Rh and Ir, derived from measurements, the mean absolute error was 0.33 eV (29% of the mean size) in rev-vdW-DF2, 0.49 (43%) in r²SCAN+rVV10, 0.33 (29%) in optB88-vdW and 0.29 (25%) in RPBE. In rev-vdW-DF2, all of them were too strong. RPBE's error is mostly that of NH₃ and two alkanes, which it binds too weakly or not at all. In rev-vdW-DF2, 7 differences between them of over 0.2 eV (0.61 on average) were 25% off, and 100% had the right sign. So rev-vdW-DF2 missed our pass mark (0.2 eV and 25%, with differences under 50% off and 85% right in sign). Trends between faces are barely tested. No measured case had a halogen, a precursor or a large ligand, or was on Mo or a compound.", "A random 75 early fragments were searched again, about three times as hard and from another seed. In rev-vdW-DF2 that found a state over 0.1 eV lower (3% of a mean formation energy) in 6 of them, by at most 0.8 eV. The larger ones among them had had about 50 to 65 starts on PET-MAD, where later ones have 112."], "first_starts_that_became_something_else_on_PET-MAD": {"hfac* + O*": 30, "cyclo[C(CF3)(O)CH(C(CF3)(O))O]*": 4, "CHC(CF3)O* + CF3C(O)O*": 3, "CF3C(O)CHOC(CF3)O*": 2, "others": 1}, "formation_energy_eV": {"reaction": "3 H2O(g) + 5 CH4(g) + 6 HF(g) → CF3C(O)2CHC(CF3)O* + 15.5 H2(g)", "rev-vdW-DF2": 9.32, "r²SCAN+rVV10": 9.55, "optB88-vdW": 8.93, "RPBE": 13.12, "range": "4.19 eV, 41% of their mean size (0.62 eV without RPBE)", "signs": "agree"}, "in_rev-vdW-DF2": {"bonded": "O to 1 Rh (×2); C to 1 Rh (×2); O to 2 Rh", "bonds_to_the_slab_Å": {"O1–Rh(s)": [2.04], "C2–Rh(s)": [2.21], "C3–Rh(s)": [2.16], "O6–Rh(s)": [2.04, 2.29], "O7–Rh(s)": [1.99]}, "own_bonds_Å": {"O1–C2": 1.32, "C2–C3": 1.44, "C3–C5": 1.54, "C5–O6": 1.45, "C5–O7": 1.36, "C5–C8": 1.56, "C8–F9": 1.35, "C8–F10": 1.34, "C8–F11": 1.35, "C2–C12": 1.54, "C12–F13": 1.35, "C12–F14": 1.36, "C12–F15": 1.36}, "bader_charge_e": -1.41, "bader_charges_e": {"O1": -0.98, "C2": 0.64, "C3": -0.1, "C5": 1.03, "O6": -0.89, "O7": -0.95, "C8": 1.77, "F9": -0.62, "F10": -0.62, "F11": -0.63, "C12": 1.73, "F13": -0.61, "F14": -0.64, "F15": -0.64}, "work_function_eV": {"clean": 5.42, "with_it": 5.9}, "d_band_centre_of_the_bonded_atoms_when_clean_eV": -1.77, "largest_move_of_a_slab_atom_Å": 0.24, "wavenumbers_cm-1": "52 54 55 61 67 76 108 137 175 195 201 232 283 299 326 359 394 451 463 480 501 508 523 548 576 619 657 666 706 767 797 870 904 974 1017 1064 1086 1103 1117 1135 1181 1204 1278 1352 3050", "poses_and_their_eV_above_it_on_the_structures_mesh": [["O to 1 Rh (×2); C to 1 Rh (×2); O to 2 Rh", 0.0], ["O to 1 Rh (×3); C to 1 Rh", 0.15], ["O to 2 Rh (×2); C to 1 Rh (×2); O to 1 Rh", 0.24]], "structure_Å": "O1 0.00 0.00 2.07; C2 0.76 1.07 2.24; C3 0.34 2.45 2.21; H4 1.04 3.15 2.68; C5 -1.13 2.88 2.37; O6 -1.34 4.15 1.73; O7 -2.01 1.94 1.91; C8 -1.44 3.12 3.88; F9 -1.27 1.98 4.59; F10 -2.70 3.55 4.05; F11 -0.61 4.05 4.40; C12 2.02 0.76 3.09; F13 1.66 0.58 4.37; F14 2.63 -0.39 2.68; F15 2.95 1.74 3.05; Rh(s) -0.27 -0.42 0.09; Rh(s) 1.06 1.95 0.23; Rh(s) -2.93 4.28 0.08; Rh(s) -0.26 4.31 0.01; Rh(s) -1.70 1.84 -0.05"}, "run_times": ["a search for a fragment's poses with the learned potential PET-MAD (115 atoms): 1,132 s on 16 vCPUs (AMD EPYC).", "relaxations with a learned potential, and not DFT (115 atoms): 67 s on one shared H100.", "rev-vdW-DF2 relaxation of a slab, 5 runs (100 to 115 atoms): 59 to 1,093 s each on 16 vCPUs (AMD EPYC, Intel Xeon).", "rev-vdW-DF2 single point on a slab, with a search for lower electronic states, 3 runs (100 to 115 atoms): 37 to 1,203 s each on 16 vCPUs (AMD EPYC).", "r²SCAN+rVV10 single point on a slab, with a search for lower electronic states, 2 runs (100 to 115 atoms): 352 to 478 s each on 16 vCPUs (AMD EPYC).", "optB88-vdW single point on a slab, with a search for lower electronic states, 2 runs (100 to 115 atoms): 75 to 203 s each on 16 vCPUs (AMD EPYC, Intel Xeon).", "RPBE single point on a slab, with a search for lower electronic states, 2 runs (100 to 115 atoms): 57 to 113 s each on 16 vCPUs (AMD EPYC).", "rev-vdW-DF2 force constants of an adsorbate by finite differences in the DFT code, 3 runs (115 atoms): 1,102 to 3,282 s each on 16 vCPUs (AMD EPYC, Intel Xeon)."]}